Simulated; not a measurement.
{"material": "amorphous Ga₀.₆Ta₀.₄O₁.₉ on monolayer MoSe₂", "family": "amorphous insulators on monolayer channels", "design": {"channel": "MoSe2", "host": "Ga", "guest": "Ta", "share": 0.4, "nitrogen": 0}, "what": "one periodic stack of amorphous Ga₀.₆Ta₀.₄O₁.₉ and monolayer MoSe₂, with two interfaces", "formula": "Ga26Mo12Ta18H8O88Se24", "method": "A stack is periodic, with one perfect trigonal prismatic sheet of 12 formula units between the two faces of a film of the insulator. The film was melted and quenched alone by the learned potential PET-MAD, with every mass set to 25 u, and four hydrogens on each face, which extra anions balance (two H₂O in an oxide). Restraints kept it within 21 Å, the anions apart, and each hydrogen on an anion near its face. That potential, with D3's dispersion, laid the sheet on the film and set the stack's height. Then r²SCAN+rVV10 relaxed its atoms for up to about eight steps at Γ, and r²SCAN at one other k-point lined up the sheet and the film's middle by the potentials at their atoms. The insulator's edges are medians over 6 cells of the glass alone, which PET-MAD quenched and r²SCAN relaxed. They are from PBE0 with 1/ε∞ of exact exchange, in one snapshot of PET-MAD's zero-point and 300 K vibrations. The sheet is cut from the 2H crystal, as r²SCAN+rVV10 relaxes that. Its edges are the free sheet's in HSE06, each moved as spin–orbit coupling moves r²SCAN's. The code is our DFT code, but for the crystal, the spin–orbit shifts and the glass's ε∞, which are VASP's.", "check_against_measurements": {"summary": "This method failed its check, against 20 barriers for holes by photoemission on MoS₂ and WS₂ of one or more layers. A change of insulator was 1.31 eV off (root mean square), where 0.5 was allowed and predicting no change gives 1.28. The values were 1.0 eV off, and the worst, one each of TiO₂ and ZnO, 2.5 eV. Three changes of channel on silica were 0.95 eV off, against 0.57. Six conduction edges by internal photoemission were from 0.4 eV too low to 1.4 eV too high. These figures are from before hydrogen was tethered to the anions in the melt. The channel's gap, which the barrier for electrons subtracts, is unchecked, as are the density, the permittivity and the bonds.", "properties": {}}, "caveats": ["The barriers rest on the dipoles of the film's faces, which the potential and the assumed amount of hydrogen set, and the standard errors leave that out. The potential feels no long-range field, and nothing keeps a film unpolarised. So a stack's barriers are for the film's middle, between faces whose own can differ by 2 eV. An insulator that is grown on a sheet may meet it quite differently, and its screening of the sheet's gap isn't included.", "A stack has a gap if r²SCAN gives it over 0.3 eV at its one k-point. The others are averaged in, and the mean is unsound if they are the majority.", "By our own rule, a cell is partly crystallised if its cations' strongest Bragg peak is over half a perfect crystal's. Glassy ones have 0.15 to 0.4 of it, and some lie between.", "The hybrid's gaps of these glasses can miss those of real films by about 2 eV either way. Silica's is 9.9 eV against a measured 8.9 (Afanas'ev and Stesmans, 2000).", "The quick quench leaves defects in some films, such as molecules of water, or silicon with under four anions."], "this_stack": {"electron_barrier_ev": 0.536, "hole_barrier_ev": 3.556, "r2scan_gap_at_one_k_point_ev": 1.753}, "mean_of_all_stacks": {"electron_barrier_ev": 0.911, "hole_barrier_ev": 3.182, "percent_with_a_gap": 100.0}, "partly_crystallised": false, "strongest_bragg_peak_of_the_cations": 0.203, "closest_pair_across_without_hydrogen": {"atoms": "Se–O", "angstrom": 2.88}, "hydrogens_on_no_anion": 0, "oxygens_with_two_or_more_hydrogens": 0, "quench_ps": 14.7, "structure_from_learned_potential": {"lattice_angstrom": [[11.46, 0.0, 0.0], [-5.73, 9.924, 0.0], [0.0, 0.0, 25.797]], "sites_fractional": [["Mo", 0.1599, 0.6626, 0.0668], ["Se", 0.8267, 0.3297, 0.0017], ["Se", 0.8271, 0.3302, 0.13], ["Mo", 0.3275, 0.9972, 0.0669], ["Se", 0.9943, 0.6623, 0.0018], ["Se", 0.9922, 0.6643, 0.1302], ["Mo", 0.1607, 0.1641, 0.066], ["Se", 0.8274, 0.8302, 0.0], ["Se", 0.8279, 0.8341, 0.1267], ["Mo", 0.3259, 0.495, 0.0664], ["Se", 0.9965, 0.1666, 0.0007], ["Se", 0.9925, 0.163, 0.1294], ["Mo", 0.4936, 0.8295, 0.0661], ["Se", 0.1606, 0.4971, 0.0022], ["Se", 0.1596, 0.4957, 0.1308], ["Mo", 0.4941, 0.3309, 0.0667], ["Se", 0.1628, 0.9983, 0.0018], ["Se", 0.1592, 0.9965, 0.1303], ["Mo", 0.6607, 0.6631, 0.0649], ["Se", 0.3277, 0.3298, 0.0024], ["Se", 0.3265, 0.3296, 0.1308], ["Mo", 0.828, 0.9992, 0.0635], ["Se", 0.4914, 0.6619, 0.0023], ["Se", 0.4945, 0.6621, 0.1293], ["Mo", 0.6605, 0.1635, 0.0658], ["Se", 0.3261, 0.8299, 0.0032], ["Se", 0.3277, 0.8297, 0.131], ["Mo", 0.8265, 0.4964, 0.0659], ["Se", 0.4932, 0.1642, 0.0027], ["Se", 0.4948, 0.1642, 0.1308], ["Mo", 0.9943, 0.8308, 0.0649], ["Se", 0.6597, 0.4951, 0.0015], ["Se", 0.6614, 0.4992, 0.1303], ["Mo", 0.9939, 0.3303, 0.0659], ["Se", 0.6577, 0.9964, 0.0006], ["Se", 0.6626, 0.9963, 0.1286], ["O", 0.3814, 0.9812, 0.8008], ["Ga", 0.2547, 0.3618, 0.6419], ["O", 0.5447, 0.7078, 0.8841], ["O", 0.2744, 0.5387, 0.638], ["Ga", 0.1289, 0.1632, 0.4945], ["O", 0.7402, 0.9967, 0.5783], ["Ta", 0.18, 0.1724, 0.7564], ["Ta", 0.1419, 0.9589, 0.393], ["O", 0.7997, 0.7492, 0.2294], ["O", 0.8577, 0.5435, 0.7703], ["O", 0.4657, 0.7935, 0.5959], ["O", 0.7992, 0.5108, 0.4035], ["O", 0.4547, 0.1949, 0.6819], ["O", 0.7094, 0.376, 0.4972], ["Ga", 0.9386, 0.4757, 0.3942], ["Ga", 0.1629, 0.4794, 0.2989], ["Ga", 0.5747, 0.9758, 0.5682], ["O", 0.828, 0.3011, 0.5881], ["Ta", 0.5942, 0.1372, 0.6954], ["O", 0.6962, 0.1333, 0.8634], ["O", 0.5116, 0.2253, 0.4369], ["O", 0.7168, 0.3445, 0.6908], ["O", 0.2997, 0.2854, 0.5053], ["O", 0.1037, 0.7703, 0.3905], ["Ta", 0.7176, 0.5797, 0.7711], ["Ga", 0.4461, 0.0706, 0.4795], ["Ga", 0.5383, 0.6983, 0.7528], ["O", 0.2244, 0.6499, 0.2696], ["O", 0.1972, 0.951, 0.6151], ["O", 0.6099, 0.0544, 0.2424], ["Ga", 0.4175, 0.9202, 0.3708], ["O", 0.5577, 0.4073, 0.7539], ["Ta", 0.3653, 0.1247, 0.6049], ["O", 0.3066, 0.7193, 0.5004], ["O", 0.0477, 0.2004, 0.7875], ["O", 0.5362, 0.5312, 0.2708], ["O", 0.3643, 0.0929, 0.5359], ["O", 0.0604, 0.2777, 0.6406], ["O", 0.1611, 0.5185, 0.7493], ["O", 0.5214, 0.7721, 0.2396], ["Ta", 0.7597, 0.4074, 0.5662], ["Ga", 0.8036, 0.3606, 0.7628], ["O", 0.3009, 0.4968, 0.4523], ["O", 0.4887, 0.0224, 0.6262], ["O", 0.1253, 0.7963, 0.5039], ["O", 0.2918, 0.8874, 0.3173], ["Ga", 0.4389, 0.8407, 0.662], ["Ta", 0.2825, 0.6293, 0.5615], ["O", 0.7902, 0.9787, 0.413], ["Ga", 0.5216, 0.6493, 0.6217], ["O", 0.7142, 0.516, 0.6102], ["Ga", 0.6708, 0.84, 0.3711], ["O", 0.4287, 0.5758, 0.5559], ["O", 0.5663, 0.2892, 0.5987], ["O", 0.5081, 0.7254, 0.6862], ["O", 0.3091, 0.222, 0.8064], ["O", 0.082, 0.3356, 0.2579], ["O", 0.86, 0.2918, 0.4032], ["Ta", 0.9114, 0.161, 0.398], ["O", 0.0068, 0.0796, 0.5453], ["O", 0.6536, 0.5282, 0.8412], ["O", 0.9251, 0.5729, 0.5582], ["O", 0.9203, 0.3083, 0.7308], ["O", 0.7102, 0.7422, 0.7712], ["O", 0.5152, 0.2588, 0.8604], ["O", 0.702, 0.5862, 0.695], ["O", 0.5669, 0.912, 0.3476], ["O", 0.429, 0.7409, 0.7949], ["O", 0.1855, 0.4525, 0.8472], ["O", 0.1437, 0.4577, 0.5424], ["Ta", 0.0615, 0.7572, 0.5697], ["Ga", 0.1966, 0.7377, 0.4483], ["O", 0.5317, 0.1118, 0.3446], ["O", 0.6327, 0.1934, 0.7704], ["O", 0.0032, 0.4923, 0.6565], ["Ga", 0.0721, 0.9263, 0.6668], ["O", 0.332, 0.9587, 0.4273], ["Ta", 0.0568, 0.3746, 0.7931], ["Ta", 0.58, 0.3974, 0.667], ["Ga", 0.0018, 0.1747, 0.2885], ["O", 0.565, 0.0283, 0.5046], ["Ta", 0.5262, 0.1068, 0.8431], ["O", 0.3164, 0.7384, 0.3941], ["O", 0.3003, 0.6986, 0.8873], ["Ga", 0.368, 0.844, 0.7637], ["O", 0.4453, 0.9893, 0.8999], ["O", 0.5731, 0.5171, 0.4729], ["O", 0.9965, 0.029, 0.2569], ["O", 0.7063, 0.7563, 0.6109], ["Ga", 0.3632, 0.6116, 0.3975], ["O", 0.9896, 0.914, 0.3543], ["Ta", 0.6349, 0.4196, 0.438], ["O", 0.396, 0.4448, 0.882], ["O", 0.2714, 0.1102, 0.3559], ["O", 0.137, 0.0052, 0.7288], ["O", 0.5183, 0.9552, 0.7209], ["Ga", 0.1726, 0.585, 0.6831], ["Ta", 0.8723, 0.9484, 0.5849], ["Ta", 0.4704, 0.3899, 0.8303], ["O", 0.2836, 0.2267, 0.6122], ["O", 0.0433, 0.5292, 0.3347], ["Ta", 0.9212, 0.3055, 0.6545], ["O", 0.1912, 0.7082, 0.5978], ["Ga", 0.4034, 0.4621, 0.5005], ["O", 0.7416, 0.1372, 0.668], ["O", 0.4365, 0.5305, 0.7908], ["Ga", 0.6544, 0.0751, 0.3101], ["Ta", 0.9237, 0.8531, 0.2822], ["Ta", 0.3744, 0.5975, 0.8521], ["O", 0.5193, 0.3893, 0.3707], ["O", 0.0595, 0.1987, 0.3575], ["O", 0.9049, 0.3635, 0.8239], ["O", 0.2536, 0.3074, 0.7103], ["O", 0.0301, 0.7714, 0.2791], ["O", 0.069, 0.5414, 0.4457], ["O", 0.2776, 0.7678, 0.701], ["O", 0.746, 0.8069, 0.3149], ["O", 0.4662, 0.4683, 0.6466], ["Ga", 0.1288, 0.7149, 0.3174], ["Ga", 0.4487, 0.2026, 0.3671], ["Ga", 0.4788, 0.508, 0.3351], ["O", 0.9491, 0.9807, 0.6503], ["O", 0.1109, 0.0256, 0.4522], ["O", 0.8318, 0.1316, 0.3216], ["Ga", 0.1201, 0.4261, 0.4732], ["O", 0.9817, 0.7441, 0.654], ["O", 0.5413, 0.6595, 0.384], ["Ga", 0.6322, 0.7064, 0.2543], ["O", 0.0335, 0.242, 0.4595], ["O", 0.3052, 0.4941, 0.3405], ["O", 0.9282, 0.8162, 0.5649], ["Ga", 0.8073, 0.6876, 0.6379], ["H", 0.3212, 0.9401, 0.2861], ["H", 0.3203, 0.7015, 0.2612], ["H", 0.5646, 0.8696, 0.2364], ["H", 0.6815, 0.1162, 0.22], ["H", 0.7809, 0.209, 0.8507], ["H", 0.6009, 0.6755, 0.8983], ["H", 0.2037, 0.654, 0.8904], ["H", 0.3887, 0.8916, 0.8979]]}, "structure_after_r2scan": {"lattice_angstrom": [[11.46, 0.0, 0.0], [-5.73, 9.924, 0.0], [0.0, 0.0, 25.797]], "sites_fractional": [["Mo", 0.0969, 0.6396, 0.0633], ["Se", 0.7636, 0.3066, 0.9981], ["Se", 0.7632, 0.3056, 0.1272], ["Mo", 0.2638, 0.9734, 0.0633], ["Se", 0.9308, 0.6391, 0.9984], ["Se", 0.9301, 0.6401, 0.1275], ["Mo", 0.0968, 0.1392, 0.0633], ["Se", 0.7642, 0.8058, 0.9973], ["Se", 0.7623, 0.8078, 0.1248], ["Mo", 0.2618, 0.471, 0.0632], ["Se", 0.9326, 0.1417, 0.9979], ["Se", 0.9288, 0.1387, 0.1271], ["Mo", 0.4299, 0.8056, 0.0625], ["Se", 0.0968, 0.4734, 0.9985], ["Se", 0.0961, 0.4724, 0.1278], ["Mo", 0.4303, 0.3069, 0.0634], ["Se", 0.098, 0.9736, 0.9986], ["Se", 0.0959, 0.9717, 0.1276], ["Mo", 0.5958, 0.6387, 0.0618], ["Se", 0.2631, 0.305, 0.9989], ["Se", 0.2629, 0.3055, 0.1281], ["Mo", 0.764, 0.9741, 0.0611], ["Se", 0.4265, 0.6368, 0.9988], ["Se", 0.4294, 0.6381, 0.1268], ["Mo", 0.5968, 0.1394, 0.0623], ["Se", 0.2627, 0.8067, 0.999], ["Se", 0.2646, 0.8064, 0.1277], ["Mo", 0.7638, 0.4731, 0.063], ["Se", 0.4295, 0.1407, 0.9989], ["Se", 0.4313, 0.14, 0.1276], ["Mo", 0.9305, 0.806, 0.0624], ["Se", 0.5967, 0.4715, 0.9982], ["Se", 0.5977, 0.4748, 0.1274], ["Mo", 0.9303, 0.3065, 0.0628], ["Se", 0.5964, 0.9726, 0.9976], ["Se", 0.5979, 0.9723, 0.1258], ["O", 0.3937, 0.9852, 0.7991], ["Ga", 0.27, 0.3669, 0.6426], ["O", 0.5534, 0.719, 0.8865], ["O", 0.289, 0.5432, 0.6387], ["Ga", 0.1455, 0.1708, 0.495], ["O", 0.7535, 0.9972, 0.5783], ["Ta", 0.1964, 0.1789, 0.7566], ["Ta", 0.1603, 0.9672, 0.3941], ["O", 0.8259, 0.7659, 0.2287], ["O", 0.8729, 0.5459, 0.771], ["O", 0.4814, 0.7973, 0.5972], ["O", 0.819, 0.5191, 0.4057], ["O", 0.4674, 0.1986, 0.6829], ["O", 0.7206, 0.3796, 0.4991], ["Ga", 0.9583, 0.4851, 0.3941], ["Ga", 0.1846, 0.4911, 0.2987], ["Ga", 0.5894, 0.9803, 0.5697], ["O", 0.844, 0.3066, 0.5883], ["Ta", 0.6066, 0.14, 0.6967], ["O", 0.7022, 0.1232, 0.863], ["O", 0.5292, 0.2336, 0.4376], ["O", 0.7295, 0.3473, 0.6925], ["O", 0.3164, 0.2941, 0.5065], ["O", 0.1228, 0.7784, 0.3911], ["Ta", 0.7329, 0.5821, 0.7747], ["Ga", 0.4637, 0.0794, 0.4802], ["Ga", 0.5557, 0.7004, 0.7541], ["O", 0.247, 0.6621, 0.2705], ["O", 0.214, 0.9557, 0.6161], ["O", 0.6149, 0.0536, 0.2442], ["Ga", 0.4385, 0.9293, 0.372], ["O", 0.5734, 0.41, 0.7557], ["Ta", 0.3801, 0.1292, 0.6056], ["O", 0.3245, 0.726, 0.5014], ["O", 0.0627, 0.2051, 0.7872], ["O", 0.5645, 0.5424, 0.2717], ["O", 0.3806, 0.1006, 0.5364], ["O", 0.0751, 0.2825, 0.642], ["O", 0.1732, 0.5212, 0.75], ["O", 0.5414, 0.7775, 0.2398], ["Ta", 0.7719, 0.4103, 0.5678], ["Ga", 0.816, 0.3615, 0.7647], ["O", 0.3205, 0.5052, 0.4521], ["O", 0.501, 0.0247, 0.6274], ["O", 0.1421, 0.7995, 0.5043], ["O", 0.3126, 0.8996, 0.3189], ["Ga", 0.4578, 0.8436, 0.6638], ["Ta", 0.298, 0.6349, 0.5622], ["O", 0.8099, 0.988, 0.413], ["Ga", 0.5401, 0.6551, 0.6214], ["O", 0.7316, 0.5181, 0.6151], ["Ga", 0.6926, 0.8494, 0.3707], ["O", 0.4456, 0.5821, 0.5566], ["O", 0.5812, 0.2932, 0.6007], ["O", 0.5285, 0.7291, 0.6868], ["O", 0.3255, 0.2293, 0.8067], ["O", 0.1018, 0.3475, 0.2583], ["O", 0.8791, 0.3013, 0.403], ["Ta", 0.9301, 0.1702, 0.3973], ["O", 0.0237, 0.0918, 0.5464], ["O", 0.6702, 0.5264, 0.8436], ["O", 0.9366, 0.5791, 0.5596], ["O", 0.9323, 0.3105, 0.7313], ["O", 0.7275, 0.7453, 0.774], ["O", 0.5281, 0.2595, 0.8625], ["O", 0.7117, 0.5902, 0.6983], ["O", 0.587, 0.9204, 0.3479], ["O", 0.4435, 0.7414, 0.7947], ["O", 0.201, 0.4528, 0.8478], ["O", 0.1615, 0.4641, 0.5421], ["Ta", 0.0748, 0.7617, 0.5696], ["Ga", 0.2159, 0.7454, 0.4485], ["O", 0.552, 0.1209, 0.3467], ["O", 0.645, 0.1954, 0.7712], ["O", 0.017, 0.4968, 0.6574], ["Ga", 0.0872, 0.9328, 0.6667], ["O", 0.3502, 0.9657, 0.4285], ["Ta", 0.071, 0.3779, 0.7946], ["Ta", 0.5934, 0.4023, 0.6701], ["Ga", 0.0223, 0.1864, 0.2883], ["O", 0.5798, 0.0345, 0.5064], ["Ta", 0.5348, 0.1055, 0.8444], ["O", 0.3373, 0.7475, 0.3952], ["O", 0.3069, 0.7036, 0.883], ["Ga", 0.3834, 0.8464, 0.7647], ["O", 0.4467, 0.986, 0.899], ["O", 0.5922, 0.5265, 0.4739], ["O", 0.022, 0.0427, 0.2583], ["O", 0.7252, 0.7582, 0.6105], ["Ga", 0.3846, 0.621, 0.3975], ["O", 0.0089, 0.9255, 0.3558], ["Ta", 0.6525, 0.4281, 0.4385], ["O", 0.4106, 0.45, 0.8842], ["O", 0.2899, 0.1198, 0.3581], ["O", 0.1503, 0.0111, 0.7286], ["O", 0.5362, 0.958, 0.7222], ["Ga", 0.1868, 0.5883, 0.684], ["Ta", 0.8894, 0.9534, 0.5839], ["Ta", 0.4849, 0.3921, 0.834], ["O", 0.2975, 0.2304, 0.6136], ["O", 0.0656, 0.5403, 0.3356], ["Ta", 0.9354, 0.3101, 0.6553], ["O", 0.2043, 0.7113, 0.5979], ["Ga", 0.4218, 0.4706, 0.5006], ["O", 0.7538, 0.1423, 0.6674], ["O", 0.4572, 0.5356, 0.7937], ["Ga", 0.6725, 0.0834, 0.3101], ["Ta", 0.9468, 0.8658, 0.2821], ["Ta", 0.3889, 0.6022, 0.854], ["O", 0.539, 0.3987, 0.3717], ["O", 0.0803, 0.2125, 0.3577], ["O", 0.9176, 0.3639, 0.825], ["O", 0.2713, 0.3161, 0.7112], ["O", 0.0519, 0.7826, 0.2807], ["O", 0.0884, 0.5492, 0.4458], ["O", 0.2947, 0.7704, 0.7015], ["O", 0.7682, 0.8159, 0.3148], ["O", 0.4815, 0.4725, 0.6462], ["Ga", 0.1508, 0.7259, 0.3178], ["Ga", 0.4677, 0.2115, 0.3675], ["Ga", 0.5014, 0.5193, 0.3349], ["O", 0.9631, 0.985, 0.6499], ["O", 0.1297, 0.0317, 0.4542], ["O", 0.8506, 0.14, 0.3213], ["Ga", 0.1395, 0.4335, 0.4727], ["O", 0.9959, 0.7508, 0.6533], ["O", 0.5629, 0.6691, 0.3845], ["Ga", 0.6565, 0.7168, 0.2529], ["O", 0.0525, 0.2501, 0.4592], ["O", 0.3276, 0.5051, 0.3402], ["O", 0.9511, 0.8302, 0.5611], ["Ga", 0.8197, 0.69, 0.6427], ["H", 0.346, 0.947, 0.2865], ["H", 0.3418, 0.7128, 0.2601], ["H", 0.5813, 0.8744, 0.235], ["H", 0.6709, 0.1216, 0.2194], ["H", 0.788, 0.2001, 0.8523], ["H", 0.6178, 0.7179, 0.9104], ["H", 0.2119, 0.6563, 0.8902], ["H", 0.3898, 0.8878, 0.8978]]}, "definitions": "The barrier for holes is the channel's valence edge less the insulator's, and that for electrons is the insulator's conduction edge less the channel's. By our own rule, the glass's valence edge passes over one filled level for every 20 anions, which in oxides usually puts it 0.2 to 0.7 eV under the highest, and with nitrogen can put it further. Its conduction edge passes over up to as many empty levels that are spread over fewer than ten atoms.", "run_times": ["r²SCAN and HSE06 on the channel in our DFT code, 2 runs (3 to 12 atoms): 10 to 58 s each on 16 vCPUs (AMD EPYC).", "melt, quench and vibrations of the glass with PET-MAD, 6 runs (110 atoms): 1,133 to 1,298 s each on 4 vCPUs (Intel Xeon).", "r²SCAN relaxation of the glass in our DFT code, 6 runs (110 atoms): 248 to 396 s each on 16 vCPUs (AMD EPYC, Intel Xeon).", "levels of the glass in our DFT code, once with HSE06 and twice with dielectric-dependent PBE0, 6 runs (110 atoms): 344 to 570 s each on 16 vCPUs (AMD EPYC).", "melt and quench of the film with PET-MAD, 16 runs (140 atoms): 1,173 to 3,253 s each on 4 vCPUs (AMD EPYC, Intel Xeon).", "relaxation of the sheet on the film with PET-MAD and D3, 16 runs (176 atoms): 311 to 1,115 s each on 4 vCPUs (AMD EPYC, Intel Xeon).", "r²SCAN+rVV10 relaxation of the stack in our DFT code, 16 runs (176 atoms): 82 to 268 s each on 16 vCPUs (AMD EPYC, Intel Xeon)."]}